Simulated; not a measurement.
{"formula": "Rh4Pt3", "space_group": "Imm2", "property": "plasma frequency and Fermi velocity", "method": {"name": "r²SCAN", "program": "The DFT code and BoltzTraP2 26.3.1", "known_error": "In our tests on 28 metals, its plasma frequencies missed the measured ones by 13% in the median and were mostly too high, most of all in the magnets Fe and FeSn, at 1.7 and 2.6 times the measured."}, "notes": ["The sums over the Fermi surface are at 300 K, without spin–orbit coupling. The plasma frequency is Drude's, unscreened. All electrons are taken to have one mean free path λ, which isn't calculated. Correlations that make electrons heavier are left out.", "These are the figures of the magnetic order that is given, and can change much with that order."], "caution": "Some of these results are doubtful; see the notes after them.", "values": {"plasma_frequency_eV": 6.22, "rms_fermi_velocity_1e5_m_per_s": 3.8, "resistivity_times_mean_free_path_1e-16_ohm_m2": 5.31, "lowest_plasma_frequency_eV": 5.7, "highest_plasma_frequency_eV": 6.97, "resistivity_times_mean_free_path_along_best_axis_1e-16_ohm_m2": 4.19, "resistivity_times_mean_free_path_along_worst_axis_1e-16_ohm_m2": 6.65}, "structure": {"cell": {"a": 2.728, "b": 3.853, "c": 19.176}, "sites": [["Rh", "2a", 0, 0, 0], ["Rh", "2a", 0, 0, 0.1372], ["Rh", "2a", 0, 0, 0.2805], ["Rh", "2a", 0, 0, 0.5684], ["Pt", "2a", 0, 0, 0.4278], ["Pt", "2a", 0, 0, 0.7089], ["Pt", "2a", 0, 0, 0.8529]], "relaxed_in": "r²SCAN", "starting_structure": "a calculated one from the Alexandria database"}, "ground_state": {"method": "r²SCAN", "program": "dft", "energy_above_hull_meV_per_atom": 11, "magnetic_order": "antiferromagnetic", "kind_of_order_is_decided_in_this_method": false}, "notes_on_the_results": {"notes": ["The plasma frequency is 6.97 eV along a, 5.91 along b and 5.70 along c, with a root mean square of 6.22. On their own k-mesh, these sums have 1.47 states per eV and atom at the Fermi level.", "The resistivity times λ is 4.19 × 10⁻¹⁶ Ω m² along a, 5.68 along b and 6.65 along c, with a harmonic mean of 5.31.", "These figures aren't quite converged: between the two densest k-meshes that were used, the lowest, the middle and the highest plasma frequency differ by 0.30, 0.26 and 0.18 eV, and their root mean square by 4%.", "A check of the slopes at some points suggests that the interpolation makes the plasma frequency about 5% too low.", "The remaining notes are on the crystal's structure and ground state.", "The magnetic order is undecided, since the lowest states are too close to rank with confidence. DFT often gives a metal weak moments that the real one lacks, so this one's may not be real.", "The moments vanish in a run with spin–orbit coupling, so the magnetic order that is given may exist only without it."]}, "run_times": {"this_property": ["r²SCAN single point with band energies, 63 runs (14 atoms, 576 k-points, spin-polarised): from 57 s (bands at 85 k-points) to 2.4 min (bands at 252 k-points) on 16 vCPUs, summing to 1.7 h.", "BoltzTraP2, band interpolation and Boltzmann transport, 4 runs (14 atoms): from 11 s (58 bands, 85 irreducible k-points) to 30 s (60 bands, 1,260 irreducible k-points) on 4 vCPUs (AMD EPYC), summing to 70 s.", "BoltzTraP2, band interpolation and Boltzmann transport, 2 runs (14 atoms, 60 bands): 74 s (3,292 irreducible k-points) and 5.5 min (8,950 irreducible k-points) on 32 vCPUs (AMD EPYC).", "Together these used 32 vCPU-hours."]}}